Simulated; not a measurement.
{"formula": "Ca2RhCuIn", "space_group": "Imm2", "property": "relaxed structure and formation energy", "method": {"name": "r²SCAN", "program": "dft", "known_error": "On alloys and other crystals with few anions or none in our tests, it missed measured formation enthalpies by 0.05 eV per atom and volumes by 1.5% on average. Its competing phases and elements may have used any of our builds. Put on one zero, their energies agreed within 0.13 meV per atom in nine of ten, but about one magnetic run in fifty ended in another state."}, "notes": ["A learned potential took the relaxation's first steps, and DFT finished it. No distortion of lower symmetry was looked for, except any that an order of spins or orbitals brings, so the crystal may be unstable against one.", "The hull is built from a list of measured and predicted phases of these elements, in the same method. Most of those were relaxed by a learned potential and then loosely by DFT, which in a few left the potential's cell as it was.", "In our tests the cohesive energies of 22 transition metals missed by 0.4 eV per atom on average, and a compound carries its elements' errors in proportion.", "The states at the Fermi level are averaged over about 0.1 eV.", "The formation energy is relative to fcc Ca, fcc Rh, fcc Cu and tetragonal In.", "Our list of phases has no other structure of this formula, so none was compared."], "values": {"formation_energy_eV_per_atom": -0.435, "energy_above_hull_meV_per_atom": 16, "cohesive_energy_eV_per_atom": 3.61, "band_gap_eV": 0.0, "states_at_fermi_level_per_eV_per_atom": 0.55, "unenhanced_sommerfeld_coefficient_mJ_per_K2_per_mol_of_atoms": 1.3, "density_g_per_cm3": 5.44, "volume_Å3_per_atom": 22.05, "magnetic_order": "none", "dimensions_of_bonding": 3, "is_polar": true, "nearest_neighbours_Å": {"Rh–Cu": 2.56, "Rh–In": 2.68, "Ca–Cu": 3.07}, "neighbours": {"Ca": "3 Cu (1 at 3.07 and 2 at 3.11 Å), 3 Rh (2 at 3.09 and 1 at 3.10 Å), 4 In (1 at 3.31, 1 at 3.38 and 2 at 3.45 Å) and 5 Ca (1 at 3.55 and 4 at 3.69 Å)", "Rh": "2 Cu at 2.56 and 3.11 Å, 2 In at 2.68 Å and 6 Ca (4 at 3.09 and 2 at 3.10 Å)", "Cu": "2 Rh at 2.56 and 3.11 Å, 2 In at 2.69 Å and 6 Ca (2 at 3.07 and 4 at 3.11 Å)", "In": "2 Rh at 2.68 Å, 2 Cu at 2.69 Å and 8 Ca (2 at 3.31, 2 at 3.38 and 4 at 3.45 Å) [distorted icosahedron]"}, "lowest_mixture_of_other_formulas": [{"formula": "Ca3Rh2In2", "space_group": "Pbcm", "share_of_atoms": 0.467, "formation_energy_eV_per_atom": -0.577, "structure_is_from": "Alexandria"}, {"formula": "Ca2RhCu3", "space_group": "R-3m", "share_of_atoms": 0.4, "formation_energy_eV_per_atom": -0.259, "structure_is_from": "Alexandria"}, {"formula": "CaIn", "space_group": "I4/mmm", "share_of_atoms": 0.133, "formation_energy_eV_per_atom": -0.586, "structure_is_from": "the Materials Project"}], "energy_above_that_mixture_meV_per_atom": 16}, "structure": {"cell": {"a": 4.376, "b": 8.879, "c": 5.675}, "sites": [["Ca", "4d", 0, 0.3, 0], ["Rh", "2a", 0, 0, 0.2782], ["Cu", "2a", 0, 0, 0.7299], ["In", "2b", 0, 0.5, 0.5069]], "relaxed_in": "r²SCAN", "before_relaxation": {"source": "a calculated one from the Open Quantum Materials Database", "space_group": "Imm2", "cell": {"a": 4.4, "b": 8.852, "c": 5.765}, "sites": [["Ca", "4d", 0, 0.2989, 0], ["Rh", "2a", 0, 0, 0.2794], ["Cu", "2a", 0, 0, 0.7255], ["In", "2b", 0, 0.5, 0.5073]]}}, "notes_on_the_results": {"notes": ["No lower state came from starting with parallel or opposed spins."]}, "run_times": {"relaxation_and_ground_state": ["The learned potential PET-MAD, first guess at the structure, which DFT may not use (5 atoms): 15 s on 4 vCPUs (AMD EPYC).", "r²SCAN single point, 10 runs: from 8 s (5 atoms, 384 k-points, light settings) to 40 s (10 atoms, 150 k-points, spin-polarised, light settings) on 4 vCPUs (AMD EPYC), summing to 2.7 min.", "r²SCAN single point, 3 runs (10 atoms, spin-polarised, light settings): from 16 s (180 k-points) to 22 s (192 k-points) on 16 vCPUs (AMD EPYC), summing to 54 s.", "r²SCAN relaxation (5 atoms, 432 k-points, 5 steps): 23 s on 4 vCPUs (AMD EPYC).", "r²SCAN single point with band energies (5 atoms, 480 k-points, bands at 322 k-points): 40 s on 4 vCPUs (AMD EPYC).", "Together these used 30 vCPU-minutes."]}}